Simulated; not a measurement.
{"step": "NH* → H* + N*", "face": "Ir(111)", "about": "Part of a network of reactions for the thermal atomic layer deposition of Ir on itself. The slab was cut from the crystal at rev-vdW-DF2's lattice (a = 3.859 Å), and is 11.1 Å thick, with its lowest 67% of atoms held. In rev-vdW-DF2's tests of this slab with Cl, CO and an adatom, a finer k-mesh than the energies' moved an energy of adsorption by up to 0.02 eV (1.0%), a wider cell (where the site was the same) by 0.05 eV (2.3%), and more held layers by 0.06 eV (2.9%), where the percentages are of those energies' mean size.", "method": "Plane-wave PAW DFT in our DFT code. rev-vdW-DF2 made the structures and vibrations, from starts that learned potentials proposed, and r²SCAN+rVV10, optB88-vdW and RPBE are single points on those structures. optB88-vdW is close kin to rev-vdW-DF2, so their agreement shows little, and RPBE has no dispersion, so it binds large fragments too weakly. A star marks what is adsorbed. Each fragment is alone in its cell on a clean face, where a film that grows is crowded and rough. Energies are electronic, with no zero-point energy unless they say so. The slab is Ir96, with its lowest 64 atoms held, in a cell of 1.03 nm² by 27.5 Å, with a dipole correction. Its k-mesh is 2×2 shifted for structures and 3×3 shifted for energies, which are extrapolated from a Gaussian smearing of 0.2 eV. Each energy had a search for lower electronic states. rev-vdW-DF2's also tested for a magnet, and the other methods have spin only where it found one. Wavenumbers are with the slab held still, so by the reduced mass the stretch of a bond to one of its atoms is too low, by up to about half where that atom is much the lighter. Reactants and products are each at their lowest found, and apart, from runs that aren't among those timed here. Atoms count as bonded within 1.22 times the sum of their covalent radii plus 0.1 Å, and hollows of different stacking aren't told apart.", "search": "The learned potential PET-MAD began 18 scans and 40 guesses with the bonds half made, and refined the lowest, which it also tried at 24 other places. Another learned potential climbed from 32 copies of the lowest tops. DFT tried 2 of the lowest paths, and a lower one may exist. Moves between sites and conformers are taken to be faster than the step. One calculator jumped between all these structures, which is the likely cause of any warning on its trajectory's energy.", "known_errors": ["Against 15 barriers of small molecules on Ru, Rh, Ir and NiAl, derived from measurements (three are those of functionals that match molecular beams, one of them RPBE), the mean absolute error was 0.41 eV (46% of the mean size) in rev-vdW-DF2, 0.50 (55%) in r²SCAN+rVV10, 0.35 (39%) in optB88-vdW and 0.16 (18%) in RPBE. On average rev-vdW-DF2 put the 7 from the gas 0.56 eV (77%) too low, the 5 splittings on the surface 0.29 eV (31%) too low and the 3 recombinations 0.28 eV (22%) too high. In rev-vdW-DF2, 29 differences between them of over 0.2 eV (0.87 on average) were 58% off, and 86% had the right sign. So rev-vdW-DF2 missed our pass mark (0.2 eV and 25%, with differences under 50% off and 85% right in sign). RPBE met it. Trends between faces are barely tested. No measured case had a halogen, a precursor or a large ligand, or was on Mo or a silicide.", "A random 162 steps were searched again on PET-MAD alone, about three times as hard and from another seed. In rev-vdW-DF2 its top was over 0.1 eV lower (about 14% of a typical barrier) in 24, and that much higher in 11. Only 10 of the lower ones were converged saddles that lead to the products, and those were at most 0.5 eV lower.", "As a test of the program alone, VASP made r²SCAN+rVV10 single points on the same structures for 1099 steps of smaller fragments without spin. Its barriers differed from our DFT code's by a mean 0.004 eV (0.6% of their mean size), and by at most 0.03."], "outcome": "The top is a saddle that was converged on DFT's forces, with a negative curvature along its mode. DFT relaxations from its two sides gave the structures before and after it. Those could stop at 0.05 eV/Å, so either may be a shelf and no true minimum.", "top_above_the_reactants_eV": {"rev-vdW-DF2": 1.19, "r²SCAN+rVV10": 1.21, "optB88-vdW": 1.24, "RPBE": 1.2, "range": "0.05 eV, 4% of their mean size (0.05 eV without RPBE)"}, "reaction_energy_eV": {"rev-vdW-DF2": 0.21, "r²SCAN+rVV10": 0.14, "optB88-vdW": 0.23, "RPBE": 0.23, "range": "0.09 eV, 44% of their mean size (0.09 eV without RPBE)", "signs": "agree"}, "rates": {"about": "By transition-state theory, at kT/h over the highest in free energy of the top and the two sides, with no tunnelling, diffusion or count of equivalent paths. Where two fragments meet, a constant is per site, and is to be multiplied by both coverages. The adsorbate's atoms vibrate harmonically on a rigid slab, with imaginary modes and those under 50 cm⁻¹ raised to that, which understates the entropy of what is loosely bound.", "°C": [200, 300, 400], "forward": {"rev-vdW-DF2_zero_point_change_to_the_top_eV": -0.17, "rev-vdW-DF2_prefactor_over_the_top_at_300_°C_per_s": "1.3e+13", "log10_rate_constant_per_s": {"rev-vdW-DF2": [2.1, 4.1, 5.5], "r²SCAN+rVV10": [2.0, 4.0, 5.4], "optB88-vdW": [1.6, 3.6, 5.1], "RPBE": [2.1, 4.1, 5.5], "range": [0.5, 0.5, 0.4], "range_without_RPBE": [0.5, 0.5, 0.4]}}, "backward": {"rev-vdW-DF2_zero_point_change_to_the_top_eV": -0.04, "rev-vdW-DF2_prefactor_over_the_top_at_300_°C_per_s": "7.5e+12", "log10_rate_constant_per_s": {"rev-vdW-DF2": [2.8, 4.6, 5.8], "r²SCAN+rVV10": [2.0, 3.9, 5.3], "optB88-vdW": [2.5, 4.4, 5.7], "RPBE": [3.0, 4.7, 6.0], "range": [1.0, 0.8, 0.7], "range_without_RPBE": [0.8, 0.7, 0.5]}}}, "in_rev-vdW-DF2": {"apart": {"NH*": "N to 3 Ir", "H*": "H to 1 Ir", "N*": "N to 3 Ir"}, "along_the_path": {"before": {"eV_against_the_top_on_the_structures_mesh": -1.11, "parting_N1–H2_Å": 1.03, "bonded": "N to 3 Ir"}, "top": {"eV_against_the_top_on_the_structures_mesh": 0.0, "parting_N1–H2_Å": 1.41, "bonded": "N to 3 Ir; H to 1 Ir"}, "after": {"eV_against_the_top_on_the_structures_mesh": -0.71, "parting_N1–H2_Å": 2.47, "bonded": "N to 3 Ir; H to 1 Ir"}}, "at_the_top": {"bonds_to_the_slab_Å": {"N1–Ir(s)": [1.96, 1.97, 2.1], "H2–Ir(s)": [1.7]}, "bader_charge_e": -0.58, "bader_charges_e": {"N1": -0.74, "H2": 0.17}, "work_function_eV": {"clean": 5.75, "with_it": 5.67}, "d_band_centre_of_the_bonded_atoms_when_clean_eV": -2.13, "largest_move_of_a_slab_atom_Å": 0.11, "wavenumbers_cm-1": "1204i 354 438 531 559 1775", "structure_Å": "N1 0.00 0.00 1.26; H2 0.00 1.32 1.75; Ir(s) -1.42 -0.69 0.09; Ir(s) 1.41 -0.69 0.09; Ir(s) -0.01 1.74 0.10"}}, "run_times": ["a search for a fragment's poses with the learned potential PET-MAD (98 atoms): 91 s on 16 vCPUs (AMD EPYC).", "a search for a step's saddles with the learned potential PET-MAD (98 atoms): 811 s on 16 vCPUs (AMD EPYC).", "rev-vdW-DF2 search for a saddle and its ends in our DFT code, with the learned potential PET-MAD choosing the steps (98 atoms): 610 s on 16 vCPUs (AMD EPYC).", "rev-vdW-DF2 relaxation of a slab in our DFT code (96 atoms): 58 s on 16 vCPUs (AMD EPYC).", "rev-vdW-DF2 single point on a slab in our DFT code, with a search for lower electronic states, 3 runs (96 to 98 atoms): 30 to 569 s each on 16 vCPUs (AMD EPYC).", "r²SCAN+rVV10 single point on a slab in our DFT code, with a search for lower electronic states, 2 runs (96 to 98 atoms): 187 to 206 s each on 16 vCPUs (AMD EPYC).", "optB88-vdW single point on a slab in our DFT code, with a search for lower electronic states, 2 runs (96 to 98 atoms): 51 to 52 s each on 16 vCPUs (AMD EPYC).", "RPBE single point on a slab in our DFT code, with a search for lower electronic states, 2 runs (96 to 98 atoms): 39 to 40 s each on 16 vCPUs (AMD EPYC).", "searches for saddles and their ends with a learned potential, and not DFT (98 atoms): 9 s on one shared H100.", "rev-vdW-DF2 force constants of an adsorbate by finite differences in our DFT code (98 atoms): 292 s on 16 vCPUs (AMD EPYC)."]}